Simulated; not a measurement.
{"material": "amorphous Ti₂Y₂O₇ on monolayer MoS₂", "family": "amorphous insulators on monolayer channels", "design": {"channel": "MoS2", "host": "Y", "guest": "Ti", "share": 0.5, "nitrogen": 0}, "what": "one periodic stack of amorphous Ti₂Y₂O₇ and monolayer MoS₂, with two interfaces", "formula": "Mo12Ti20Y20H8O74S24", "method": "A stack is periodic, with one perfect trigonal prismatic sheet of 12 formula units between the two faces of a film of the insulator. The film was melted and quenched alone by the learned potential PET-MAD, with every mass set to 25 u, and four hydrogens on each face, which extra anions balance (two H₂O in an oxide). Restraints kept it within 21 Å, the anions apart, and each hydrogen on an anion near its face. That potential, with D3's dispersion, laid the sheet on the film and set the stack's height. Then r²SCAN+rVV10 relaxed its atoms for up to about eight steps at Γ, and r²SCAN at one other k-point lined up the sheet and the film's middle by the potentials at their atoms. The insulator's edges are medians over 6 cells of the glass alone, which PET-MAD quenched and r²SCAN relaxed. They are from PBE0 with 1/ε∞ of exact exchange, in one snapshot of PET-MAD's zero-point and 300 K vibrations. The sheet is cut from the 2H crystal, as r²SCAN+rVV10 relaxes that. Its edges are the free sheet's in HSE06, each moved as spin–orbit coupling moves r²SCAN's. The code is our DFT code, but for the crystal, the spin–orbit shifts and the glass's ε∞, which are VASP's.", "check_against_measurements": {"summary": "This method failed its check, against 20 barriers for holes by photoemission on MoS₂ and WS₂ of one or more layers. A change of insulator was 1.31 eV off (root mean square), where 0.5 was allowed and predicting no change gives 1.28. The values were 1.0 eV off, and the worst, one each of TiO₂ and ZnO, 2.5 eV. Three changes of channel on silica were 0.95 eV off, against 0.57. Six conduction edges by internal photoemission were from 0.4 eV too low to 1.4 eV too high. These figures are from before hydrogen was tethered to the anions in the melt. The channel's gap, which the barrier for electrons subtracts, is unchecked, as are the density, the permittivity and the bonds.", "properties": {}}, "caveats": ["The barriers rest on the dipoles of the film's faces, which the potential and the assumed amount of hydrogen set, and the standard errors leave that out. The potential feels no long-range field, and nothing keeps a film unpolarised. So a stack's barriers are for the film's middle, between faces whose own can differ by 2 eV. An insulator that is grown on a sheet may meet it quite differently, and its screening of the sheet's gap isn't included.", "A stack has a gap if r²SCAN gives it over 0.3 eV at its one k-point. The others are averaged in, and the mean is unsound if they are the majority.", "By our own rule, a cell is partly crystallised if its cations' strongest Bragg peak is over half a perfect crystal's. Glassy ones have 0.15 to 0.4 of it, and some lie between.", "The hybrid's gaps of these glasses can miss those of real films by about 2 eV either way. Silica's is 9.9 eV against a measured 8.9 (Afanas'ev and Stesmans, 2000).", "The quick quench leaves defects in some films, such as molecules of water, or silicon with under four anions."], "against_photoemission": "This very pair wasn't compared. In the check's TiO₂ on monolayer MoS₂, the barrier for holes is within 0.1 eV of one group's measured value. In the check's TiO₂ on multilayer MoS₂, the barrier for holes is 2.49 eV above one group's measured value. Those two groups' measurements conflict by about 2.5 eV, once the calculated change with thickness is allowed for. This design may miss by another amount.", "this_stack": {"electron_barrier_ev": 1.874, "hole_barrier_ev": 1.259, "r2scan_gap_at_one_k_point_ev": 2.021}, "mean_of_all_stacks": {"electron_barrier_ev": 2.047, "hole_barrier_ev": 1.086, "percent_with_a_gap": 100.0}, "partly_crystallised": false, "strongest_bragg_peak_of_the_cations": 0.476, "closest_pair_across_without_hydrogen": {"atoms": "S–O", "angstrom": 2.61}, "hydrogens_on_no_anion": 0, "oxygens_with_two_or_more_hydrogens": 0, "quench_ps": 14.7, "structure_from_learned_potential": {"lattice_angstrom": [[11.0, 0.0, 0.0], [-5.5, 9.526, 0.0], [0.0, 0.0, 21.594]], "sites_fractional": [["Mo", 0.1322, 0.6448, 0.0593], ["S", 0.7937, 0.3067, 0.9906], ["S", 0.7999, 0.3106, 0.1339], ["Mo", 0.2991, 0.9781, 0.0609], ["S", 0.9629, 0.6437, 0.9893], ["S", 0.9679, 0.6459, 0.1316], ["Mo", 0.1301, 0.1427, 0.0589], ["S", 0.7983, 0.8084, 0.9864], ["S", 0.7973, 0.8105, 0.131], ["Mo", 0.2978, 0.4769, 0.0598], ["S", 0.9637, 0.1434, 0.9863], ["S", 0.9614, 0.1395, 0.1292], ["Mo", 0.4657, 0.8114, 0.0598], ["S", 0.1306, 0.4767, 0.9877], ["S", 0.1317, 0.4789, 0.1309], ["Mo", 0.4648, 0.3103, 0.061], ["S", 0.1326, 0.9764, 0.9874], ["S", 0.1305, 0.9776, 0.132], ["Mo", 0.6321, 0.6427, 0.0593], ["S", 0.2992, 0.3109, 0.9881], ["S", 0.2957, 0.3096, 0.1315], ["Mo", 0.797, 0.9753, 0.0582], ["S", 0.4649, 0.6428, 0.988], ["S", 0.4657, 0.6451, 0.1308], ["Mo", 0.6306, 0.1431, 0.0625], ["S", 0.299, 0.8122, 0.9882], ["S", 0.2985, 0.8096, 0.1324], ["Mo", 0.7969, 0.4757, 0.0615], ["S", 0.4666, 0.145, 0.9897], ["S", 0.4635, 0.1445, 0.1337], ["Mo", 0.9646, 0.8109, 0.0598], ["S", 0.6314, 0.4742, 0.9886], ["S", 0.6296, 0.4774, 0.133], ["Mo", 0.9631, 0.3088, 0.0597], ["S", 0.6306, 0.9791, 0.9891], ["S", 0.6329, 0.9752, 0.1323], ["O", 0.3218, 0.4681, 0.5293], ["Y", 0.3708, 0.7445, 0.2875], ["O", 0.4989, 0.6085, 0.7912], ["Y", 0.0335, 0.8393, 0.2857], ["O", 0.4074, 0.0266, 0.3874], ["O", 0.6095, 0.0792, 0.513], ["O", 0.2635, 0.1443, 0.726], ["O", 0.482, 0.9719, 0.2707], ["O", 0.8584, 0.0098, 0.5856], ["O", 0.7845, 0.8787, 0.7967], ["O", 0.589, 0.7827, 0.3061], ["Ti", 0.1446, 0.5599, 0.6385], ["Y", 0.9272, 0.1308, 0.8024], ["O", 0.0819, 0.6865, 0.6432], ["O", 0.5126, 0.1453, 0.7168], ["O", 0.9501, 0.1967, 0.3565], ["Y", 0.1024, 0.1748, 0.4145], ["O", 0.7114, 0.5697, 0.8498], ["Y", 0.4753, 0.5578, 0.687], ["O", 0.3195, 0.9142, 0.6327], ["O", 0.0765, 0.2839, 0.2337], ["Ti", 0.1111, 0.3849, 0.5253], ["O", 0.1455, 0.7195, 0.3005], ["O", 0.4067, 0.5291, 0.2581], ["O", 0.1183, 0.735, 0.8576], ["Y", 0.7158, 0.3156, 0.5266], ["Ti", 0.4291, 0.8564, 0.6841], ["O", 0.9101, 0.464, 0.892], ["O", 0.0412, 0.3587, 0.8177], ["O", 0.5609, 0.9579, 0.6232], ["Y", 0.7249, 0.9611, 0.4977], ["O", 0.6182, 0.4456, 0.7207], ["Ti", 0.5987, 0.4169, 0.8091], ["O", 0.7825, 0.7565, 0.4907], ["O", 0.0017, 0.7008, 0.4395], ["O", 0.5146, 0.794, 0.4822], ["O", 0.5965, 0.7922, 0.703], ["Ti", 0.2408, 0.3776, 0.2777], ["O", 0.9343, 0.5568, 0.7744], ["O", 0.2458, 0.6147, 0.8254], ["Ti", 0.5353, 0.2788, 0.664], ["O", 0.0775, 0.9418, 0.4974], ["O", 0.1395, 0.1836, 0.8392], ["O", 0.6348, 0.0012, 0.4001], ["O", 0.8395, 0.7772, 0.3559], ["Ti", 0.4556, 0.005, 0.5685], ["O", 0.1853, 0.1162, 0.611], ["O", 0.4838, 0.8217, 0.8641], ["O", 0.2633, 0.8232, 0.7444], ["O", 0.7116, 0.3317, 0.6338], ["O", 0.4993, 0.2775, 0.3355], ["Y", 0.8123, 0.862, 0.6721], ["O", 0.2662, 0.3963, 0.7287], ["Ti", 0.7158, 0.6094, 0.5441], ["Y", 0.7869, 0.9605, 0.3367], ["O", 0.3334, 0.7332, 0.3914], ["Y", 0.0698, 0.5769, 0.3768], ["O", 0.3623, 0.0221, 0.8448], ["Ti", 0.5941, 0.8001, 0.7909], ["Y", 0.6297, 0.1722, 0.3464], ["O", 0.7687, 0.1343, 0.2725], ["O", 0.1289, 0.3447, 0.6202], ["O", 0.8207, 0.6391, 0.2548], ["Y", 0.9196, 0.7371, 0.8192], ["O", 0.905, 0.7552, 0.7188], ["O", 0.7828, 0.1676, 0.7347], ["Y", 0.8594, 0.5462, 0.6781], ["Y", 0.8871, 0.2216, 0.6407], ["O", 0.2443, 0.2508, 0.3303], ["O", 0.3289, 0.891, 0.506], ["O", 0.334, 0.6613, 0.6668], ["O", 0.1122, 0.9801, 0.3753], ["O", 0.1375, 0.5679, 0.5532], ["O", 0.1604, 0.4669, 0.3177], ["Y", 0.0893, 0.7526, 0.5409], ["O", 0.673, 0.6522, 0.6197], ["O", 0.476, 0.1821, 0.579], ["O", 0.7217, 0.0853, 0.8481], ["O", 0.2617, 0.0241, 0.2732], ["Ti", 0.9382, 0.8311, 0.4297], ["Ti", 0.2929, 0.8062, 0.8249], ["O", 0.6587, 0.29, 0.821], ["Y", 0.6226, 0.6107, 0.3006], ["Ti", 0.4442, 0.9034, 0.4349], ["O", 0.8515, 0.5659, 0.5576], ["O", 0.6675, 0.3185, 0.4278], ["O", 0.4101, 0.3519, 0.6409], ["Ti", 0.5236, 0.359, 0.4148], ["O", 0.9377, 0.9744, 0.2621], ["O", 0.8908, 0.9892, 0.4323], ["O", 0.908, 0.2943, 0.54], ["Ti", 0.2498, 0.1163, 0.81], ["Y", 0.3442, 0.2847, 0.5443], ["O", 0.1397, 0.4365, 0.4431], ["O", 0.9875, 0.8589, 0.6086], ["O", 0.3457, 0.238, 0.4415], ["Ti", 0.1884, 0.2452, 0.6778], ["Y", 0.3891, 0.5863, 0.4459], ["O", 0.8831, 0.4015, 0.3257], ["Ti", 0.0382, 0.5237, 0.8284], ["Ti", 0.0303, 0.0171, 0.5617], ["Ti", 0.632, 0.1318, 0.778], ["O", 0.1059, 0.2044, 0.5146], ["Y", 0.1442, 0.9083, 0.6919], ["Ti", 0.302, 0.1031, 0.3447], ["O", 0.5302, 0.5257, 0.3929], ["O", 0.1054, 0.9417, 0.7956], ["O", 0.9837, 0.4338, 0.6762], ["Ti", 0.9579, 0.3016, 0.2938], ["Y", 0.2751, 0.4259, 0.8267], ["O", 0.9968, 0.1187, 0.7015], ["O", 0.5794, 0.4393, 0.5102], ["O", 0.5174, 0.9253, 0.7643], ["O", 0.4125, 0.3186, 0.8319], ["H", 0.408, 0.9936, 0.261], ["H", 0.9886, 0.065, 0.2419], ["H", 0.7137, 0.0981, 0.2352], ["H", 0.8287, 0.5609, 0.2388], ["H", 0.4191, 0.068, 0.8808], ["H", 0.817, 0.4009, 0.8747], ["H", 0.6608, 0.017, 0.8783], ["H", 0.4617, 0.755, 0.8973]]}, "structure_after_r2scan": {"lattice_angstrom": [[11.0, 0.0, 0.0], [-5.5, 9.526, 0.0], [0.0, 0.0, 21.594]], "sites_fractional": [["Mo", 0.1154, 0.6393, 0.0573], ["S", 0.7767, 0.3005, 0.9904], ["S", 0.7839, 0.3062, 0.1343], ["Mo", 0.2818, 0.9716, 0.0601], ["S", 0.9451, 0.6378, 0.9871], ["S", 0.952, 0.6396, 0.131], ["Mo", 0.1145, 0.1378, 0.0591], ["S", 0.7811, 0.804, 0.9867], ["S", 0.7809, 0.8038, 0.132], ["Mo", 0.2809, 0.4711, 0.0597], ["S", 0.9479, 0.1382, 0.9866], ["S", 0.9478, 0.1375, 0.1311], ["Mo", 0.4485, 0.8047, 0.0594], ["S", 0.1146, 0.4699, 0.9865], ["S", 0.1152, 0.4754, 0.1303], ["Mo", 0.4481, 0.3052, 0.0608], ["S", 0.1156, 0.9711, 0.987], ["S", 0.1141, 0.9707, 0.1319], ["Mo", 0.615, 0.6372, 0.0597], ["S", 0.2826, 0.3052, 0.9872], ["S", 0.2794, 0.3038, 0.1319], ["Mo", 0.7819, 0.9708, 0.0595], ["S", 0.4482, 0.6367, 0.9873], ["S", 0.4477, 0.6382, 0.1317], ["Mo", 0.6141, 0.1373, 0.0632], ["S", 0.284, 0.8074, 0.9866], ["S", 0.2811, 0.8032, 0.1317], ["Mo", 0.7814, 0.4713, 0.0606], ["S", 0.4507, 0.1394, 0.9893], ["S", 0.4458, 0.138, 0.1338], ["Mo", 0.9478, 0.8047, 0.0596], ["S", 0.6146, 0.4696, 0.988], ["S", 0.6149, 0.4719, 0.1329], ["Mo", 0.9481, 0.3049, 0.0597], ["S", 0.6156, 0.9744, 0.989], ["S", 0.6152, 0.9678, 0.1329], ["O", 0.3178, 0.468, 0.5177], ["Y", 0.3736, 0.784, 0.3026], ["O", 0.5033, 0.624, 0.7943], ["Y", 0.0321, 0.8397, 0.2885], ["O", 0.4053, 0.0232, 0.387], ["O", 0.6005, 0.0719, 0.5087], ["O", 0.2769, 0.1481, 0.7255], ["O", 0.4928, 0.0053, 0.2658], ["O", 0.8646, 0.009, 0.5865], ["O", 0.7973, 0.8777, 0.7934], ["O", 0.5758, 0.7735, 0.3052], ["Ti", 0.1561, 0.5632, 0.6351], ["Y", 0.9425, 0.1309, 0.8001], ["O", 0.0966, 0.6931, 0.6404], ["O", 0.5297, 0.1591, 0.7194], ["O", 0.9507, 0.19, 0.3486], ["Y", 0.0963, 0.1733, 0.414], ["O", 0.7151, 0.5663, 0.849], ["Y", 0.4882, 0.564, 0.6911], ["O", 0.3384, 0.9277, 0.6408], ["O", 0.0986, 0.3318, 0.2406], ["Ti", 0.1119, 0.3854, 0.5211], ["O", 0.146, 0.7205, 0.3015], ["O", 0.4318, 0.474, 0.2485], ["O", 0.1092, 0.7301, 0.8578], ["Y", 0.7168, 0.3148, 0.5278], ["Ti", 0.4427, 0.8569, 0.6835], ["O", 0.9126, 0.451, 0.8941], ["O", 0.0485, 0.3587, 0.8142], ["O", 0.5692, 0.9554, 0.6195], ["Y", 0.7247, 0.9586, 0.5006], ["O", 0.6254, 0.4505, 0.7225], ["Ti", 0.6092, 0.4096, 0.8099], ["O", 0.7849, 0.7564, 0.4915], ["O", 0.9986, 0.6981, 0.4358], ["O", 0.5169, 0.7926, 0.4781], ["O", 0.6068, 0.7988, 0.7039], ["Ti", 0.2667, 0.3982, 0.285], ["O", 0.9314, 0.5481, 0.775], ["O", 0.2437, 0.6111, 0.8353], ["Ti", 0.5437, 0.287, 0.665], ["O", 0.075, 0.9393, 0.4964], ["O", 0.1506, 0.1895, 0.8414], ["O", 0.6299, 0.9979, 0.3967], ["O", 0.8368, 0.7795, 0.3556], ["Ti", 0.4582, 0.0095, 0.5724], ["O", 0.1963, 0.1211, 0.6091], ["O", 0.4805, 0.8274, 0.8629], ["O", 0.2661, 0.8122, 0.7474], ["O", 0.7178, 0.3404, 0.6341], ["O", 0.4978, 0.2745, 0.3374], ["Y", 0.8227, 0.8641, 0.6729], ["O", 0.278, 0.4008, 0.7298], ["Ti", 0.718, 0.6092, 0.5447], ["Y", 0.7785, 0.9529, 0.337], ["O", 0.3169, 0.7462, 0.4031], ["Y", 0.073, 0.5737, 0.3763], ["O", 0.355, 0.0179, 0.8472], ["Ti", 0.6065, 0.8145, 0.7921], ["Y", 0.6282, 0.1731, 0.3484], ["O", 0.7532, 0.1172, 0.2686], ["O", 0.1448, 0.3503, 0.6185], ["O", 0.8266, 0.6343, 0.2578], ["Y", 0.9205, 0.7368, 0.8172], ["O", 0.9163, 0.755, 0.7174], ["O", 0.7973, 0.1705, 0.7327], ["Y", 0.8723, 0.5495, 0.677], ["Y", 0.9056, 0.2245, 0.6402], ["O", 0.2426, 0.2517, 0.3337], ["O", 0.3267, 0.8937, 0.5135], ["O", 0.3454, 0.6634, 0.6643], ["O", 0.1095, 0.9803, 0.3765], ["O", 0.1378, 0.5657, 0.5499], ["O", 0.2666, 0.5385, 0.3308], ["Y", 0.0856, 0.75, 0.5389], ["O", 0.6803, 0.655, 0.6207], ["O", 0.485, 0.1892, 0.58], ["O", 0.7317, 0.0701, 0.8437], ["O", 0.2566, 0.0229, 0.2747], ["Ti", 0.9365, 0.8302, 0.4295], ["Ti", 0.2877, 0.8023, 0.8284], ["O", 0.6656, 0.2804, 0.8277], ["Y", 0.6254, 0.6075, 0.2993], ["Ti", 0.4475, 0.9122, 0.4436], ["O", 0.8552, 0.5666, 0.557], ["O", 0.673, 0.3216, 0.4281], ["O", 0.4176, 0.3601, 0.6407], ["Ti", 0.5259, 0.3603, 0.4159], ["O", 0.9331, 0.9696, 0.2607], ["O", 0.8851, 0.989, 0.432], ["O", 0.9064, 0.2896, 0.5411], ["Ti", 0.2568, 0.1193, 0.8102], ["Y", 0.3477, 0.2931, 0.5434], ["O", 0.1191, 0.4206, 0.438], ["O", 0.9993, 0.8632, 0.6093], ["O", 0.3497, 0.2363, 0.4429], ["Ti", 0.2055, 0.2516, 0.677], ["Y", 0.3828, 0.588, 0.4334], ["O", 0.9005, 0.4016, 0.3183], ["Ti", 0.0384, 0.5191, 0.8301], ["Ti", 0.0377, 0.0198, 0.5618], ["Ti", 0.6468, 0.1354, 0.7762], ["O", 0.1057, 0.2034, 0.5143], ["Y", 0.1537, 0.9086, 0.6933], ["Ti", 0.3018, 0.1045, 0.3463], ["O", 0.5339, 0.5253, 0.3916], ["O", 0.1091, 0.9464, 0.7944], ["O", 0.9959, 0.439, 0.6733], ["Ti", 0.9353, 0.2763, 0.2832], ["Y", 0.2828, 0.4304, 0.8274], ["O", 0.0121, 0.1223, 0.7003], ["O", 0.5823, 0.4398, 0.511], ["O", 0.5302, 0.9361, 0.761], ["O", 0.4227, 0.3211, 0.8303], ["H", 0.4193, 0.0265, 0.2542], ["H", 0.991, 0.0575, 0.2399], ["H", 0.666, 0.0745, 0.2441], ["H", 0.8397, 0.5588, 0.2433], ["H", 0.4303, 0.073, 0.8759], ["H", 0.8198, 0.3858, 0.8766], ["H", 0.6836, 0.0387, 0.8829], ["H", 0.4544, 0.7512, 0.8919]]}, "definitions": "The barrier for holes is the channel's valence edge less the insulator's, and that for electrons is the insulator's conduction edge less the channel's. By our own rule, the glass's valence edge passes over one filled level for every 20 anions, which in oxides usually puts it 0.2 to 0.7 eV under the highest, and with nitrogen can put it further. Its conduction edge passes over up to as many empty levels that are spread over fewer than ten atoms.", "run_times": ["r²SCAN and HSE06 on the channel in our DFT code, 2 runs (3 to 12 atoms): 8 to 30 s each on 16 vCPUs (AMD EPYC, Intel Xeon).", "melt, quench and vibrations of the glass with PET-MAD, 6 runs (99 atoms): 2,020 to 2,360 s each on 4 vCPUs (AMD EPYC).", "r²SCAN relaxation of the glass in our DFT code, 6 runs (99 atoms): 101 to 805 s each on 16 vCPUs (AMD EPYC, Intel Xeon).", "levels of the glass in our DFT code, once with HSE06 and twice with dielectric-dependent PBE0, 6 runs (99 atoms): 215 to 1,195 s each on 16 vCPUs (AMD EPYC, Intel Xeon).", "melt and quench of the film with PET-MAD, 16 runs (122 atoms): 1,054 to 2,323 s each on 4 vCPUs (AMD EPYC, Intel Xeon).", "relaxation of the sheet on the film with PET-MAD and D3, 16 runs (158 atoms): 390 to 633 s each on 4 vCPUs (AMD EPYC, Intel Xeon).", "r²SCAN+rVV10 relaxation of the stack in our DFT code, 16 runs (158 atoms): 59 to 191 s each on 16 vCPUs (AMD EPYC, Intel Xeon)."]}